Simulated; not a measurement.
{"formula": "AgIn5", "space_group": "P4/mmm", "property": "plasma frequency and Fermi velocity", "method": {"name": "r²SCAN", "program": "The DFT code and BoltzTraP2 26.3.1", "known_error": "In our tests on 28 metals, its plasma frequencies missed the measured ones by 13% in the median and were mostly too high, most of all in the magnets Fe and FeSn, at 1.7 and 2.6 times the measured."}, "notes": ["BoltzTraP2 interpolated the bands from 6300 irreducible k-points. The sums over the Fermi surface are at 300 K, without spin–orbit coupling. The plasma frequency is Drude's, unscreened. All electrons are taken to have one mean free path λ, which isn't calculated. Correlations that make electrons heavier are left out."], "values": {"plasma_frequency_eV": 9.31, "rms_fermi_velocity_1e5_m_per_s": 13.6, "resistivity_times_mean_free_path_1e-16_ohm_m2": 8.09, "lowest_plasma_frequency_eV": 8.93, "highest_plasma_frequency_eV": 9.49, "resistivity_times_mean_free_path_along_best_axis_1e-16_ohm_m2": 7.81, "resistivity_times_mean_free_path_along_worst_axis_1e-16_ohm_m2": 8.73}, "structure": {"cell": {"a": 3.277, "c": 13.568}, "sites": [["Ag", "1a", 0, 0, 0], ["In", "1d", 0.5, 0.5, 0.5], ["In", "2g", 0, 0, 0.3215], ["In", "2h", 0.5, 0.5, 0.142]], "relaxed_in": "r²SCAN", "starting_structure": "a calculated one from the Alexandria database"}, "ground_state": {"method": "r²SCAN", "program": "dft", "energy_above_hull_meV_per_atom": 47, "magnetic_order": "none"}, "notes_on_the_results": {"notes": ["The plasma frequency is 9.49 eV in the ab plane and 8.93 along c, with a root mean square of 9.31. On their own k-mesh, these sums have 0.44 states per eV and atom at the Fermi level.", "The resistivity times λ is 7.81 × 10⁻¹⁶ Ω m² in the ab plane and 8.73 along c, with a harmonic mean of 8.09."]}, "run_times": {"this_property": ["r²SCAN single point with band energies, 2 runs (6 atoms, 288 k-points): 9 s (bands at 63 k-points) and 16 s (bands at 156 k-points) on 4 vCPUs (AMD EPYC).", "r²SCAN single point with band energies, 12 runs (6 atoms, 288 k-points): from 7 s (bands at 320 k-points) to 23 s (bands at 2,100 k-points) on 16 vCPUs, summing to 2.7 min.", "BoltzTraP2, band interpolation and Boltzmann transport, 5 runs (6 atoms): from 11 s (7 bands, 63 irreducible k-points) to 49 s (8 bands, 2,310 irreducible k-points) on 4 vCPUs (AMD EPYC), summing to 1.7 min.", "BoltzTraP2, band interpolation and Boltzmann transport (6 atoms, 8 bands, 6,300 irreducible k-points): 5.4 min on 32 vCPUs (AMD EPYC).", "Together these used 3.7 vCPU-hours."]}}